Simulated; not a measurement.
{"formula": "LiErSeS", "space_group": "R3m", "property": "relaxed structure and formation energy", "method": {"name": "r²SCAN", "program": "our DFT code", "known_error": "On compounds of trivalent lanthanides with 4f in the core in our tests, it missed measured volumes by 1.5% and five formation enthalpies by 0.1 eV per atom on average. Its competing phases and elements may have used any of our builds. Put on one zero, their energies agreed within 0.13 meV per atom in nine of ten, but about one magnetic run in fifty ended in another state."}, "notes": ["A learned potential took the relaxation's first steps, and DFT finished it. No distortion of lower symmetry was looked for, except any that an order of spins or orbitals brings, so the crystal may be unstable against one.", "The hull is built from a list of measured and predicted phases of these elements, in the same method. Most of those were relaxed by a learned potential and then loosely by DFT, which in a few left the potential's cell as it was.", "Our list of phases has no other structure of this formula, so none was compared.", "Er is calculated as trivalent, with its 4f electrons held in the core, so their moment and levels are left out. Its PAW file is pslibrary's, regenerated with an added f projector that was set by agreement with VASP.", "Holding 4f in the core leaves false steps in formation energy from one lanthanide to the next. The energy above the hull mostly cancels these steps. A frozen 4f shell overstates the lanthanides' contraction. In our r²SCAN tests against measured cells, insulators' volumes were typically 2% too large with Pr or Nd and 1 to 2% too small with Dy to Tm, against 0.5% too large with Y, La or Lu.", "The gap in r²SCAN is usually too narrow, but the 4f levels that are left out, above all Pr's and Tb's, can really lie inside a wide gap, and make the real one narrower still."], "structure": {"cell": {"a": 3.942, "c": 18.945}, "sites": [["Li", "3a", 0, 0, 0], ["Er", "3a", 0, 0, 0.495], ["Se", "3a", 0, 0, 0.2494], ["S", "3a", 0, 0, 0.7505]], "relaxed_in": "r²SCAN", "before_relaxation": {"source": "a calculated one from the Alexandria database", "space_group": "R3m", "cell": {"a": 3.956, "c": 18.999}, "sites": [["Li", "3a", 0, 0, 0], ["Er", "3a", 0, 0, 0.4946], ["Se", "3a", 0, 0, 0.25], ["S", "3a", 0, 0, 0.7502]]}}, "values": {"formation_energy_eV_per_atom": -2.042, "energy_above_hull_meV_per_atom": 6, "band_gap_eV": 2.21, "gap_is_direct": false, "least_direct_gap_eV": 3.29, "density_g_per_cm3": 5.57, "volume_Å3_per_atom": 21.24, "magnetic_order_without_4f_moments": "none", "dimensions_of_bonding": 3, "is_polar": true, "nearest_neighbours_Å": {"Er–S": 2.71, "Li–S": 2.78, "Li–Se": 2.78}, "neighbours": {"Li": "3 S at 2.78 Å and 3 Se at 2.78 Å [LiS₃Se₃ octahedron]", "Er": "3 S at 2.71 Å and 3 Se at 2.82 Å [ErS₃Se₃ octahedron]", "Se": "3 Li at 2.78 Å and 3 Er at 2.82 Å", "S": "3 Er at 2.71 Å and 3 Li at 2.78 Å"}, "shortest_distances_of_other_pairs_Å": {"Li–Er": 3.82, "Li–Li": 3.94, "Er–Er": 3.94}, "lowest_mixture_of_other_formulas": [{"formula": "LiErS2", "space_group": "R-3m", "share_of_atoms": 0.5, "formation_energy_eV_per_atom": -2.135, "structure_is_from": "the Materials Project"}, {"formula": "LiErSe2", "space_group": "R-3m", "share_of_atoms": 0.5, "formation_energy_eV_per_atom": -1.961, "structure_is_from": "the Materials Project"}], "energy_above_that_mixture_meV_per_atom": 6}, "notes_on_the_results": {"notes": ["Through its 3 Se and 3 S, Li shares edges with 6 Li and 6 Er, and corners with 6 Er. Through its 3 Se and 3 S, Er shares edges with 6 Li and 6 Er, and corners with 6 Li.", "The formation energy is relative to bcc Li, hcp Er (taken without spin, though weak 5d moments would lower that metal by about 20 meV per atom in r²SCAN with 4f frozen), trigonal Se and orthorhombic S₈.", "No moments survive from a start with parallel spins.", "The band gap is indirect, from Γ to the zone-boundary point k = (0, 0.5, 1). The least direct gap lies at the zone-boundary point k = (0, 0.5, 1). Here k is in the reciprocal axes of the conventional cell."]}, "run_times": {"relaxation_and_ground_state": ["The learned potential PET-OMat, first guess at the structure, which DFT may not use (4 atoms): 10 s on 4 vCPUs (AMD EPYC).", "Our DFT code, r²SCAN single point, 2 runs (4 atoms): 9 s (108 k-points, spin-polarised) and 11 s (500 k-points) on 4 vCPUs (Intel Xeon).", "Our DFT code, r²SCAN relaxation (4 atoms, 108 k-points, 5 steps): 9 s on 4 vCPUs (Intel Xeon).", "Our DFT code, r²SCAN single point with band energies, 2 runs (4 atoms, 108 k-points): 6 s (bands at 16 k-points) and 12 s (bands at 88 k-points) on 4 vCPUs (Intel Xeon).", "Together these used 3.8 vCPU-minutes."]}}